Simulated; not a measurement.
{"title": "Dissociative adsorption, on bare Ir(111): N₂H₄ dissociates at its N–N bond", "sort": "dissociative adsorption", "process": "Steps of this sort occur in chemical vapour and atomic layer deposition. These molecules and this surface are one of many combinations that were calculated for comparison, and need not be a working process.", "equation": "N₂H₄ → NH₂* + NH₂*", "notation": "A star marks what is bound to the surface.", "surface": "bare Ir(111)", "molecules": ["N₂H₄, hydrazine"], "series": [{"series": "on several surfaces: N₂H₄ dissociates at its N–N bond", "what_changes": "the surface", "here": "bare Ir(111)"}], "method": {"slab": "The slab was cut from the bulk crystal, with 4 atomic layers. The lowest 2 are held at the bulk's places. The cell has r²SCAN+rVV10's own lattice constants. For this record DFT relaxed all but the 32 held atoms of the slab's 64 (Ir₆₄), in a periodic cell of 10.84 by 10.84 Å at 120° (1.02 nm²) that is 22.5 Å high.", "dft": "Plane-wave PAW DFT in our DFT code, with a cutoff of 570 eV (around which the plane waves fade out), a 3×3 mesh of k-points shifted from Γ by 0.5 and 0.5 of a step, Gaussian smearing of 0.2 eV and a dipole correction. Each gas is one molecule in a box, at the same cutoff. Structures were converged on r²SCAN+rVV10's own forces, to 0.03 eV/Å unless a doubt says otherwise, by our optimiser, in which a learned potential only chooses the next point. Each energy is then a single point with a search for lower electronic states, magnetic ones included. The values in rev-vdW-DF2 and RPBE are such single points on r²SCAN+rVV10's structures, and not those methods' own minima or saddles. RPBE has no dispersion term, so can put a state that dispersion binds, as it does a large adsorbed molecule, far too high.", "search": "Paths were searched with the potential PET-MAD (PET-MAD-S 1.6, learned from r²SCAN without spin), with D3(BJ) added. From 2 choices of reacting atoms it relaxed 209 poses with the bonds half made, tried to climb from 21 of them to saddles, and drove the bonds from 20 other starts, and found 26 paths, repeats included. The choices were of these sorts: over one Ir atom; with the molecule's N brought to an Ir atom bonded to nine Ir, and its N to an Ir atom bonded to nine Ir. A second learned potential made 131 further searches for saddles and relaxed 200 poses of the adsorbed gas. 4 of the lowest paths were then tried in DFT. The record gives one that runs downhill from the gas if there is one, and otherwise the lowest, preferring those without side reactions. Each saddle has a negative curvature in DFT, and was followed down on both sides. A lower path, or another reaction altogether, may exist. Any barrier between the gas and the path's start wasn't searched for in DFT.", "zero_point_terms": "They are harmonic, from the vibrations of 8 atoms at and around the reacting bonds, with all the others held. Each is for r²SCAN+rVV10's own states, and needn't suit a method whose value is between others.", "warnings": "The optimiser's points go through the program's interface for dynamics, which can warn of a trajectory's energy whenever the search jumps to an unrelated structure. A real change of electronic state at a given structure shows against its single point, and is then listed as a doubt."}, "known_errors": ["This sort of step missed our check against measurements. Against 10 barriers from the gas to the dissociation of H₂, CH₄ and NH₃ on elemental metals, derived from experiments, r²SCAN+rVV10 was off by 0.34 eV on average (55% of their mean size), and too low in 9. Of 24 differences over 0.3 eV between those cases, r²SCAN+rVV10 had the right sign in 24, and was off by 0.26 eV (35%) on average. Most of the references are for a rigid face, where ours relaxes. That of H₂ on Ru is on the way in from the gas, where ours is a later saddle. No precursor was checked.", "In 97 random steps of this kind, searched with one potential, a second search with twice the tries found a path more than 0.1 eV lower, or one with no barrier, in 16, where barriers averaged 0.9 eV. Three slower ones hadn't ended, and neither search can find a mechanism that wasn't among its routes.", "On our structures, mostly of non-metals, VASP's single points repeated 133 of r²SCAN+rVV10's barriers to 0.008 eV on average (1% of their mean size), and 159 reaction energies to 0.012 eV (1%). A finer k-mesh moved such values by under 0.01 eV on average (under 1%), and by 0.17 eV at most.", "Energies are electronic ones, extrapolated to no smearing, with no zero-point, thermal or entropy terms and no spin–orbit coupling. They hold for this slab and coverage, and the slab's size wasn't varied for this case."], "reacting_bonds": {"site_and_mechanism": "with the molecule's N brought to an Ir atom bonded to nine Ir, and its N to an Ir atom bonded to nine Ir", "bonds_to_break": ["N65–N66"], "pairs_that_the_search_drew_together": ["N65–Ir52", "N66–Ir51"]}, "outcome": "One saddle was found on the path.", "values": [{"quantity": "barrier", "definition": "The energy of the saddle less that of the path's start.", "eV": {"r²SCAN+rVV10": 0.35, "rev-vdW-DF2": 0.25, "RPBE": 0.22}, "agreement": "The slab's 2 methods with dispersion span 0.10 eV, or 29% of r²SCAN+rVV10's value.", "zero_point_term_to_add_eV": {"r²SCAN+rVV10": -0.11}}, {"quantity": "saddle's energy from the gas", "definition": "The energy of the saddle less that of the reactants apart. It's negative where the saddle lies below the gas's level.", "eV": {"r²SCAN+rVV10": -1.5, "rev-vdW-DF2": -1.34, "RPBE": -0.4}, "agreement": "The slab's 2 methods with dispersion agree on the sign, and span 0.16 eV, or 11% of r²SCAN+rVV10's value. RPBE, without dispersion, has the same sign as r²SCAN+rVV10.", "zero_point_term_to_add_eV": {"r²SCAN+rVV10": -0.01}}, {"quantity": "reverse barrier", "definition": "The energy of the saddle less that of the path's end.", "eV": {"r²SCAN+rVV10": 0.41, "rev-vdW-DF2": 0.35, "RPBE": 0.42}, "agreement": "The slab's 2 methods with dispersion span 0.06 eV, or 15% of r²SCAN+rVV10's value.", "zero_point_term_to_add_eV": {"r²SCAN+rVV10": 0.08}}, {"quantity": "adsorption energy", "definition": "The energy of the path's start less that of the reactants apart. It's negative where the gas binds, before it reacts. Only places near the reacting sites were searched.", "eV": {"r²SCAN+rVV10": -1.85, "rev-vdW-DF2": -1.59, "RPBE": -0.62}, "agreement": "The slab's 2 methods with dispersion agree on the sign, and span 0.26 eV, or 14% of r²SCAN+rVV10's value. RPBE, without dispersion, has the same sign as r²SCAN+rVV10.", "zero_point_term_to_add_eV": {"r²SCAN+rVV10": 0.1}}, {"quantity": "reaction energy", "definition": "The energy of the path's end less that of the reactants apart. It's negative where the step releases energy. The product is the minimum in which this path ends, and may not be the lowest.", "eV": {"r²SCAN+rVV10": -1.9, "rev-vdW-DF2": -1.69, "RPBE": -0.81}, "agreement": "The slab's 2 methods with dispersion agree on the sign, and span 0.21 eV, or 11% of r²SCAN+rVV10's value. RPBE, without dispersion, has the same sign as r²SCAN+rVV10.", "zero_point_term_to_add_eV": {"r²SCAN+rVV10": -0.08}}, {"quantity": "reaction energy to the lowest product found", "definition": "The same equation's energy, to the lowest product of a separate search over sites and conformers, which a learned potential proposed and DFT relaxed. No path to that product was calculated. This case's series take this value. Its route or site, before it relaxed: over one Ir atom. In it N65 is bonded to H68, H67, Ir56 and Ir52; N66 is bonded to H69, H70, Ir64 and Ir52.", "eV": {"r²SCAN+rVV10": -2.76, "rev-vdW-DF2": -2.43, "RPBE": -1.41}, "agreement": "The slab's 2 methods with dispersion agree on the sign, and span 0.33 eV, or 12% of r²SCAN+rVV10's value. RPBE, without dispersion, has the same sign as r²SCAN+rVV10."}], "rate_constants": {"about": "log₁₀ of rates in s⁻¹ over one saddle at one site, by harmonic transition-state theory. Each takes its method's energies, and r²SCAN+rVV10's quantum vibrations of the atoms that the zero-point terms cover, with those under 50 cm⁻¹ raised to that. The spread is that of the methods with dispersion. It isn't the whole error, since tunnelling, other paths, anharmonic motion and the other atoms' entropy are left out. None is given where a barrier is too low for the theory, or from a molecule that the method binds by under 3kT. They haven't been checked against measurements, and aren't rates of growth or etching.", "tables": [{"of": "From the path's start over the saddle. The molecule can desorb instead, so this doesn't rank gases by how readily they react.", "rates": [{"celsius": 100, "log10_per_second": {"r²SCAN+rVV10": 9.3, "rev-vdW-DF2": 10.6, "RPBE": 11.0}, "spread_in_decades": 1.3}, {"celsius": 200, "log10_per_second": {"r²SCAN+rVV10": 10.1, "rev-vdW-DF2": 11.1, "RPBE": 11.4}, "spread_in_decades": 1.0}, {"celsius": 300, "log10_per_second": {"r²SCAN+rVV10": 10.6, "rev-vdW-DF2": 11.5, "RPBE": 11.7}, "spread_in_decades": 0.9}, {"celsius": 400, "log10_per_second": {"r²SCAN+rVV10": 11.0, "rev-vdW-DF2": 11.7, "RPBE": 11.9}, "spread_in_decades": 0.7}]}, {"of": "Backwards from the path's end over the saddle.", "rates": [{"celsius": 100, "log10_per_second": {"r²SCAN+rVV10": 5.3, "rev-vdW-DF2": 6.0, "RPBE": 5.1}, "spread_in_decades": 0.7}, {"celsius": 200, "log10_per_second": {"r²SCAN+rVV10": 6.6, "rev-vdW-DF2": 7.2, "RPBE": 6.5}, "spread_in_decades": 0.6}, {"celsius": 300, "log10_per_second": {"r²SCAN+rVV10": 7.4, "rev-vdW-DF2": 7.9, "RPBE": 7.3}, "spread_in_decades": 0.5}, {"celsius": 400, "log10_per_second": {"r²SCAN+rVV10": 8.0, "rev-vdW-DF2": 8.4, "RPBE": 7.9}, "spread_in_decades": 0.4}]}]}, "states": {"about": "All of these are r²SCAN+rVV10's, unless a key names another method. An atom's number is its place in the cell, and a bonded neighbour is any atom within about 1.3 times the sum of the covalent radii, which at a saddle can be a mere contact. Energies count from the surface before the step, with any arriving gas far away. An imaginary wavenumber is from DFT's curvature along a direction that the optimiser's model gave, so its size is a lower limit. Stiff vibrations are the harmonic ones above 1300 cm⁻¹, of the atoms around the reacting bonds alone. Where a molecule has no bound empty level, its LUMO is a state of its box. A d band's centre is taken from 10 eV below the Fermi level to 5 eV above. The dipole is the whole cell's, and is positive where its positive end is on top.", "in_order": [{"state": "the surface before the step", "is": "a minimum", "bonded_neighbours_Å": {"Ir51": "9 Ir at 2.68 to 2.71", "Ir52": "9 Ir at 2.68 to 2.71"}, "bader_charges_e": {"Ir51": -0.07, "Ir52": -0.07}, "work_function_eV": 5.63, "d_band_centres_from_the_fermi_level_eV": {"Ir51": -2.39, "Ir52": -2.39}, "dipole_e_Å": 0.01}, {"state": "the arriving gas", "is": "a molecule of N₂H₄", "lengths_Å": {"N65–N66": 1.43}, "stiff_vibrations_per_cm": [1304, 1337, 1673, 1687, 3440, 3453, 3546, 3553], "bonded_neighbours_Å": {"N65": "H68 1.01, H67 1.02, N66 1.43", "N66": "H69 1.01, H70 1.02, N65 1.43"}, "bader_charges_e": {"N65": -0.69, "N66": -0.69}, "homo_lumo_gap_eV": {"r²SCAN+rVV10": 5.77}}, {"state": "the path's start", "is": "a minimum", "energy_eV": -1.85, "lengths_Å": {"N65–N66": 1.48, "N65–Ir52": 2.14, "N66–Ir51": 2.14}, "stiff_vibrations_per_cm": [1377, 1565, 1585, 3385, 3397, 3487, 3495], "bonded_neighbours_Å": {"Ir51": "N66 2.14, 9 Ir at 2.70 to 2.76", "Ir52": "N65 2.14, 9 Ir at 2.70 to 2.76", "N65": "H68 1.02, H67 1.02, N66 1.48, Ir52 2.14", "N66": "H70 1.02, H69 1.02, N65 1.48, Ir51 2.14"}, "bader_charges_e": {"Ir51": 0.09, "Ir52": 0.09, "N65": -0.7, "N66": -0.7, "sum over the atoms from the gas": 0.31}, "work_function_eV": 3.93, "dipole_e_Å": 0.97}, {"state": "the saddle", "is": "a saddle", "energy_eV": -1.5, "lengths_Å": {"N65–N66": 1.94, "N65–Ir52": 1.99, "N66–Ir51": 1.99}, "imaginary_wavenumber_per_cm": 315, "stiff_vibrations_per_cm": [1482, 1503, 3423, 3427, 3544, 3546], "bonded_neighbours_Å": {"Ir51": "N66 1.99, 9 Ir at 2.70 to 2.77", "Ir52": "N65 1.99, 9 Ir at 2.70 to 2.76", "N65": "H68 1.02, H67 1.02, Ir52 1.99", "N66": "H70 1.02, H69 1.02, Ir51 1.99"}, "bader_charges_e": {"Ir51": 0.2, "Ir52": 0.2, "N65": -0.82, "N66": -0.82, "sum over the atoms from the gas": -0.01}, "work_function_eV": 4.22, "dipole_e_Å": 0.81}, {"state": "the path's end", "is": "a minimum", "energy_eV": -1.9, "lengths_Å": {"N65–N66": 2.82, "N65–Ir52": 2.01, "N66–Ir51": 1.91}, "stiff_vibrations_per_cm": [1467, 1526, 3153, 3438, 3539, 3579], "bonded_neighbours_Å": {"Ir51": "N66 1.91, 9 Ir at 2.69 to 2.80", "Ir52": "N65 2.01, 9 Ir at 2.70 to 2.78", "N65": "H68 1.02, H67 1.02, Ir52 2.01", "N66": "H69 1.01, H70 1.03, Ir51 1.91"}, "bader_charges_e": {"Ir51": 0.29, "Ir52": 0.23, "N65": -1.04, "N66": -1.03, "sum over the atoms from the gas": -0.45}, "work_function_eV": 4.89, "dipole_e_Å": 0.43}]}, "structures": {"about": "Positions in Å of the reacting groups and the atoms that hold them, with the vacuum along +z. The slab is periodic in its plane, so two bonded atoms may be printed a cell apart. The minima and saddles are r²SCAN+rVV10's.", "the path's start": "Ir51 2.71 1.57 12.63; Ir52 1.36 3.91 12.63; N65 1.68 3.39 14.68; N66 2.41 2.10 14.68; H67 0.79 3.27 15.17; H68 2.25 4.10 15.15; H69 1.84 1.40 15.16; H70 3.30 2.23 15.16", "the saddle": "Ir51 2.71 1.57 12.69; Ir52 1.36 3.91 12.68; N65 1.56 3.59 14.64; N66 2.53 1.91 14.64; H67 0.72 3.36 15.17; H68 2.18 4.19 15.16; H69 1.91 1.30 15.17; H70 3.36 2.14 15.16", "the path's end": "Ir51 2.75 1.56 12.68; Ir52 1.32 3.95 12.67; N65 1.27 4.03 14.68; N66 2.71 1.61 14.59; H67 0.33 3.90 15.06; H68 1.65 4.89 15.06; H69 3.13 0.91 15.18; H70 2.27 2.42 15.03"}, "run_times": ["search for the step's paths with the learned potential PET-MAD and D3(BJ) (70 atoms): 1,392 s on 16 vCPUs (AMD EPYC).", "first guesses at the step's saddles with the learned potential PET-MAD and D3(BJ) (70 atoms): 170 s on 16 vCPUs (Intel Xeon).", "searches for saddles and their ends with a learned potential, and not DFT, 3 runs (70 atoms): 14 to 155 s each on one shared H100.", "turning groups about their bonds, with no energies: 3 s on 4 vCPUs (AMD EPYC).", "relaxations with a learned potential, and not DFT, 2 runs (70 atoms): 8 to 29 s each on one shared H100.", "checks of the proposed structures with the learned potential PET-MAD and D3(BJ), 2 runs (70 atoms): 18 to 73 s each on 8 vCPUs (AMD EPYC).", "r²SCAN+rVV10 relaxation in our DFT code, with the learned potential PET-MAD choosing the steps, 8 runs (64 to 70 atoms): 104 to 378 s each on 16 vCPUs (AMD EPYC, AMD EPYC 9755, Intel Xeon).", "r²SCAN+rVV10 single point in our DFT code, with a search for lower electronic states, 11 runs (64 to 70 atoms): 474 to 1,110 s each on 16 vCPUs (AMD EPYC, Intel Xeon).", "r²SCAN+rVV10 relaxation of a molecule in our DFT code, with the learned potential PET-MAD choosing the steps (6 atoms): 45 s on 8 vCPUs (Intel Xeon).", "r²SCAN+rVV10 single point of a molecule in our DFT code, with a search for lower electronic states (6 atoms): 23 s on 8 vCPUs (AMD EPYC).", "r²SCAN+rVV10 search for saddles and their ends in our DFT code, with the learned potential PET-MAD choosing the steps (70 atoms): 4,096 s on 16 vCPUs (AMD EPYC 9755).", "search for the lowest product with the learned potential PET-MAD and D3(BJ) (70 atoms): 228 s on 16 vCPUs (Intel Xeon).", "rev-vdW-DF2 single point in our DFT code, with a search for lower electronic states, 2 runs (64 to 70 atoms): 262 to 271 s each on 16 vCPUs (AMD EPYC).", "RPBE single point in our DFT code, with a search for lower electronic states, 2 runs (64 to 70 atoms): 360 to 750 s each on 16 vCPUs (Intel Xeon).", "rev-vdW-DF2 single point of a molecule in our DFT code, with a search for lower electronic states (6 atoms): 22 s on 8 vCPUs (AMD EPYC).", "RPBE single point of a molecule in our DFT code, with a search for lower electronic states (6 atoms): 11 s on 8 vCPUs (AMD EPYC).", "rev-vdW-DF2 single points on 3 structures in our DFT code, with a search for lower electronic states (70 atoms): 917 s on 16 vCPUs (AMD EPYC).", "RPBE single points on 3 structures in our DFT code, with a search for lower electronic states (70 atoms): 1,542 s on 16 vCPUs (Intel Xeon).", "r²SCAN+rVV10 force constants by finite differences in our DFT code, 4 runs (64 to 70 atoms): 375 to 4,519 s each on 16 vCPUs (AMD EPYC, Intel Xeon).", "r²SCAN+rVV10 force constants by finite differences in our DFT code (6 atoms): 117 s on 8 vCPUs (AMD EPYC)."]}